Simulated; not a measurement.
{"formula": "K3AmAs2S8", "space_group": "C2/c", "property": "magnetic ground state among collinear orders", "method": {"name": "r²SCAN+rVV10", "program": "dft", "known_error": "On compounds of Ce, Yb and the actinides in our tests, it told rightly whether a magnet has a net moment or is an antiferromagnet in 29 of 41, and gave moments to 30 of 43 that have no magnetic order."}, "notes": ["The moments are spins alone, and a site's is that within a sphere whose radius is about 0.4 of its atom's shortest bond.", "The values with spin–orbit coupling rest on a further run, with no atom moved and the spins started along c. All the others leave it out.", "Nearly all the compounds of Am from which the hull is built are copies of like elements' compounds, so a missing competing phase is likelier than usual.", "A partly filled 5f shell has several states in r²SCAN, and a calculation can end in one that is up to 0.1 eV per atom above the lowest, with another gap and another ranking of the magnetic orders. In our tests against measurement, r²SCAN bound trivalent americium too weakly, by about 0.8 eV for each Am atom, and tetravalent by 0.4. So it can make americium divalent where it really isn't.", "The moments on americium are the spins alone, without the orbital moment. In trivalent americium, the usual kind, the orbital moment cancels the spin, so americium may really have no moment.", "r²SCAN puts the filled 5f levels of americium too high and the empty ones too low, so the real gap may be much wider than r²SCAN's.", "The ground state's two gaps alone don't show whether spin–orbit coupling has inverted the bands."], "caution": "Some of these results are doubtful; see the notes after them.", "values": {"magnetic_order": "ferromagnetic", "kind_of_order_is_decided_in_this_method": false, "net_moment_μB_per_formula_unit": 6.0, "magnetisation_T": 0.18, "site_moments_μB": {"Am": 5.87}, "with_spin_orbit": {"sizes_of_spin_moments_μB": {"Am": 5.66}, "net_spin_moment_μB_per_formula_unit": 5.84}, "without_it_on_the_same_k_points": {"sizes_of_spin_moments_μB": {"Am": 5.87}, "net_spin_moment_μB_per_formula_unit": 6.0}, "list_of_orders": [{"order": "spins opposed in none of the Am–Am pairs at 5.05 Å, none at 8.19 Å and all at 10.10 Å", "energy_meV_per_magnetic_atom": -0.1}, {"order": "spins opposed in half of the Am–Am pairs at 5.05 Å, half at 8.19 Å and half at 10.10 Å", "energy_meV_per_magnetic_atom": -0.1}, {"order": "spins opposed in half of the Am–Am pairs at 5.05 Å, half at 8.19 Å and all at 10.10 Å", "energy_meV_per_magnetic_atom": -0.1}, {"order": "spins opposed in half of the Am–Am pairs at 5.05 Å, half at 8.19 Å and none at 10.10 Å", "energy_meV_per_magnetic_atom": -0.1}, {"order": "parallel spins", "energy_meV_per_magnetic_atom": 0}, {"order": "spins opposed in all of the Am–Am pairs at 5.05 Å, all at 8.19 Å and all at 10.10 Å", "energy_meV_per_magnetic_atom": 0.2}]}, "structure": {"cell": {"a": 10.346, "b": 18.682, "c": 8.816, "beta": 117.1}, "sites": [["K", "4a", 0, 0, 0], ["K", "4e", 0, 0.2352, 0.25], ["K", "4e", 0, 0.4976, 0.25], ["Am", "4e", 0, 0.7431, 0.25], ["As", "8f", 0.2165, 0.3784, 0.1089], ["S", "8f", 0.0156, 0.357, 0.5133], ["S", "8f", 0.1832, 0.1763, 0.6461], ["S", "8f", 0.2034, 0.1701, 0.0573], ["S", "8f", 0.247, 0.009, 0.8695]], "relaxed_in": "r²SCAN+rVV10", "starting_structure": "a guess, made by putting other elements into another crystal's structure, with its cell estimated from like compounds, by learned potentials and a fit to DFT's volumes"}, "ground_state": {"method": "r²SCAN+rVV10", "program": "dft", "energy_above_hull_meV_per_atom": 10}, "notes_on_the_results": {"notes": ["By their coarse meshes of k-points, the list's energies can be several meV off.", "The lowest orders that were compared lie within 1 meV per magnetic atom of each other, so in this method the crystal would order only below about 10 K, if at all, unless other pairs of spins couple more strongly.", "The magnetic order is undecided, since the lowest states are too close to rank with confidence. One of them has opposed spins and no net moment, and the values are for another.", "This is the lowest state found from nine collinear starts. The list's distances and energies, per Am, are from rougher runs with fewer k-points, on the structure relaxed from parallel spins. With the full k-points, and relaxed only where that promised a gain, the best other state lies 0.1 meV per Am higher. The gap depends on the order: in r²SCAN+rVV10 and on the same k-points, another state, with opposed spins and no net moment, has a gap that is 0.06 eV wider. In the rougher runs, an opposed order at +0.2 meV per Am has a gap in r²SCAN+rVV10 that is 0.13 eV wider than parallel spins'. The list leaves out further states, from 0.0 up."]}}